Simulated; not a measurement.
{"formula": "SrF2", "space_group": "Fm-3m", "property": "the electronic permittivity and Born charges in a chosen functional, on the same structure", "method": {"name": "the electrons' response, starting from the crystal as relaxed in r²SCAN", "program": "our DFT code", "settings": {"functional": "pbesol"}, "run_in": "PBEsol", "as_run": ["Our DFT code calculated the response to a field by perturbation theory in PBEsol, on the structure from r²SCAN."], "by_quantity": ["birefringence: PBEsol, on the structure from r²SCAN, of the electrons alone, at long wavelengths; in size", "electronic permittivity: PBEsol, on the structure from r²SCAN", "refractive index: PBEsol, on the structure from r²SCAN, of the electrons alone, at long wavelengths"], "in_general": "Perturbation theory in the chosen functional, with no U, gives the electrons' response to a uniform field, with local fields and exchange and correlation. The structure and magnetic order stay the ground state's, so a difference between functionals is the electrons' alone. Against about 20 crystals' measurements, the mean permittivity in PBEsol was typically 10% high, in r²SCAN 4% high and in HSE06 2% off, more at narrow gaps. Our DFT code, or in a repeat VASP, gives the permittivity and the Born charges, and our own scripts impose the crystal's symmetry and the charges' sum rule, and take square roots for the indices."}, "notes": ["Our DFT code calculated the response to a field by perturbation theory in PBEsol, on the structure from r²SCAN."], "values": {"electronic_permittivity_in_PBEsol": 2.27, "refractive_index_in_PBEsol": 1.508, "birefringence_in_PBEsol": 0}, "structure": {"cell": {"a": 5.791}, "sites": [["Sr", "4a", 0, 0, 0], ["F", "8c", 0.25, 0.25, 0.25]], "relaxed_in": "r²SCAN", "starting_structure": "a measured one from the Crystallography Open Database"}, "notes_on_the_results": {"notes": ["Electronic permittivity ε∞, with the ions held: 2.27. Well below the gap and above the vibrations, the mean gives a refractive index of 1.508.", "Born charges in e, as means over directions: Sr +2.42, F −1.21."]}, "run_times": {"this_calculation": ["Our DFT code, PBEsol single point (3 atoms, 6×6×6 k-mesh): 1 s on 4 vCPUs (Intel Xeon).", "Our DFT code, PBEsol DFPT permittivity and Born charges with their ground state (3 atoms, 6×6×6 k-mesh): 3 s on 4 vCPUs (Intel Xeon).", "Together these used 16 vCPU-seconds."]}}